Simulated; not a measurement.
{"formula": "BaSr3O4", "space_group": "Cmmm", "property": "band gap under pressure", "method": {"name": "r²SCAN, from cells of slightly less and more volume with the shape and atoms relaxed, at 0 K", "program": "dft", "known_error": "In our tests of r²SCAN on nine mostly stiff crystals without moments, the gap's dE/d ln V was on average 1.0 eV from the measured one and its dE/dP 7 meV per GPa, though a soft crystal's error per GPa can be many times that."}, "notes": ["The remaining notes are on the crystal's structure and ground state.", "The gap in r²SCAN is typically 20 to 30% too narrow, by our tests."], "caution": "The crystal's structure or ground state is in some doubt; see the notes after the results.", "structure": {"cell": {"a": 7.45, "b": 10.521, "c": 3.715}, "sites": [["Ba", "2a", 0, 0, 0], ["Sr", "2b", 0.5, 0, 0], ["Sr", "4f", 0.25, 0.25, 0.5], ["O", "4h", 0.261, 0, 0.5], ["O", "4i", 0, 0.255, 0]], "relaxed_in": "r²SCAN", "starting_structure": "a calculated one from the Alexandria database"}, "values": {"gap_slope_with_pressure_meV_per_GPa": -27.4, "gap_slope_with_log_volume_eV": 2.41, "least_direct_gap_slope_with_log_volume_eV": 2.41, "hydrostatic_bulk_modulus_GPa": 88.0}, "ground_state": {"method": "r²SCAN", "program": "dft", "energy_above_hull_meV_per_atom": 26, "band_gap_eV": 3.17, "magnetic_order": "none"}, "notes_on_the_results": {"notes": ["With 2% less and more volume (steps of 0.02 in ln V), and the shape and atoms relaxed, the pressure changes by +1.84 and −1.68 GPa, which is a bulk modulus of 88.0 GPa. Each 1% of volume changes a by 0.33%, b by 0.34% and c by 0.34%.", "The r²SCAN gap changes by −51 meV when squeezed and by +46 meV when stretched, so dE/d ln V is 2.41 eV and dE/dP is −27.4 meV per GPa.", "The gap stays direct, so the least direct gap has nearly the same slope.", "The remaining notes are on the crystal's structure and ground state.", "Learned potentials relaxed some other structures of this formula and put them higher, and DFT didn't calculate them, so one may still be lower."]}, "run_times": {"this_property": ["r²SCAN relaxation in a fixed cell, 6 runs (8 atoms, 250 k-points): from 4 s (1 step) to 7 s (3 steps) on 16 vCPUs (AMD EPYC), summing to 32 s.", "r²SCAN single point with band energies, 3 runs (8 atoms, 54 k-points): from 7 s (bands at 52 k-points) to 8 s (bands at 48 k-points) on 4 vCPUs (AMD EPYC), summing to 22 s.", "Together these used 10 vCPU-minutes."]}}